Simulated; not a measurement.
{"formula": "PtCuGa", "space_group": "C2/m", "property": "plasma frequency and Fermi velocity", "method": {"name": "r²SCAN", "program": "The DFT code and BoltzTraP2 26.3.1", "known_error": "In our tests on 28 metals, its plasma frequencies missed the measured ones by 13% in the median and were mostly too high, most of all in the magnets Fe and FeSn, at 1.7 and 2.6 times the measured."}, "notes": ["BoltzTraP2 interpolated the bands from 1859 irreducible k-points. The sums over the Fermi surface are at 300 K, without spin–orbit coupling. The plasma frequency is Drude's, unscreened. All electrons are taken to have one mean free path λ, which isn't calculated. Correlations that make electrons heavier are left out."], "values": {"plasma_frequency_eV": 6.28, "rms_fermi_velocity_1e5_m_per_s": 8.86, "resistivity_times_mean_free_path_1e-16_ohm_m2": 11.6, "lowest_plasma_frequency_eV": 5.64, "highest_plasma_frequency_eV": 6.89, "resistivity_times_mean_free_path_along_best_axis_1e-16_ohm_m2": 10.4, "resistivity_times_mean_free_path_along_worst_axis_1e-16_ohm_m2": 13.4}, "structure": {"cell": {"a": 8.935, "b": 3.921, "c": 5.223, "beta": 113.76}, "sites": [["Pt", "4i", 0.1738, 0, 0.1264], ["Cu", "4i", 0.4999, 0, 0.2492], ["Ga", "4i", 0.1628, 0, 0.6082]], "relaxed_in": "r²SCAN", "starting_structure": "a calculated one from the Alexandria database"}, "ground_state": {"method": "r²SCAN", "program": "dft", "energy_above_hull_meV_per_atom": 102, "magnetic_order": "none"}, "notes_on_the_results": {"notes": ["The plasma frequency is 6.89 eV at 3° from c, 6.24 along b and 5.64 at 3° from the normal to the bc plane, with a root mean square of 6.28. On their own k-mesh, these sums have 0.27 states per eV and atom at the Fermi level.", "The resistivity times λ is 10.4 × 10⁻¹⁶ Ω m² at 3° from c, 11.5 along b and 13.4 at 3° from the normal to the bc plane, with a harmonic mean of 11.6."]}, "run_times": {"this_property": ["r²SCAN single point with band energies (6 atoms, 560 k-points, bands at 262 k-points): 39 s on 4 vCPUs (Intel Xeon).", "r²SCAN single point with band energies, 5 runs (6 atoms, 560 k-points): from 7 s (bands at 930 k-points) to 18 s (bands at 929 k-points) on 16 vCPUs, summing to 69 s.", "BoltzTraP2, band interpolation and Boltzmann transport, 3 runs (6 atoms, 4 bands): from 9 s (262 irreducible k-points) to 23 s (1,859 irreducible k-points) on 4 vCPUs (AMD EPYC), summing to 41 s.", "Together these used 24 vCPU-minutes."]}}